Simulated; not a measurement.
{"series": "Si on Ge's site in different crystals", "what_changes": "the host, in order of its band gap", "about": "These values are gathered from the members' own records, and the series may have further members that aren't given here. A pair of members is compared in the methods that have both. The methods disagree on it if two put it in opposite orders, each by more than any stated margin, and it's otherwise too close to tell if one is within that margin. Signs are counted likewise. A percentage is null where the mean size is within the margin. Agreement between methods doesn't show that they're right.", "quantities": [{"quantity": "the donor level, at which it stops being positive, in eV below the conduction-band bottom", "methods_and_checks": ["Each member is one guest atom in a supercell at one k-point, corrected for the cell's size, and usually by a larger cell in r²SCAN, which in narrow gaps has four. With VASP its structures were searched for in PBEsol and relaxed in r²SCAN, with rVV10 where that is named. The hybrids HSE06 and DD-RSH-CAM, in our DFT code, start mainly from those and from each other's, and r²SCAN's levels are set against HSE06's band edges, so the three aren't independent. Spin–orbit coupling is left out. Where an element has several sites, members may be on different ones. A value that isn't settled is left out, and the members' own records have further doubts. On 104 measured levels r²SCAN was 14% of the gap off on average, which passed our mark. It missed on 3d metals on a site and in Ge. On 105 measured levels HSE06 was 13% of the gap off on average, which passed our mark. It missed on 3d metals on a site, on interstitials and in Ge. On 98 measured levels DD-RSH-CAM was 16% of the gap off on average, which passed our mark. It missed on 3d metals on a site, on interstitials, in Ge, on single acceptors, on interstitial hydrogen and on 3d metals. The tests of the method as it's run here weren't blind: the calculation, and our rules for which values count, were refined after results on those cases had been seen, though nothing was fitted to them. In earlier blind tests against measurement, all three passed our mark on hydrogen and missed it on single donors, and r²SCAN passed it on 3d metals and missed it on single acceptors. A level in the gap is never negative, so the tally of signs says nothing here."], "members": [{"member": "Ge (Fd-3m)", "note": "None was found in each method."}, {"member": "GeTe (R3m)", "note": "None was found in each method."}, {"member": "GeSe (Pnma)", "note": "None was found in each method."}, {"member": "Ge4Se3S (P-1)", "note": "None was found in each method."}, {"member": "Ge4SeS3 (P-1)", "note": "It is (+2/0) in r²SCAN+rVV10.", "r²SCAN+rVV10": 1.61, "HSE06": 1.54, "DD-RSH-CAM": 1.47}, {"member": "GeSe2 (I-42d)", "note": "None is counted, though there may be one, in r²SCAN+rVV10. It isn't settled in HSE06 and DD-RSH-CAM."}, {"member": "GeO2 (P4_2/mnm)", "note": "It rests on a trapped carrier's orbital in r²SCAN. None was found in HSE06.", "r²SCAN": 3.53, "DD-RSH-CAM": 4.14}, {"member": "GeO2 (P3_121)", "note": "None was found in r²SCAN. It isn't settled in HSE06 and DD-RSH-CAM."}]}, {"quantity": "formation energy from the elements at 0 K, with the Fermi level in mid-gap, in eV", "methods_and_checks": ["The guest comes from its element at 0 K, and any atom that it replaces returns to its own, so no compound limits their chemical potentials. The Fermi level is in the middle of HSE06's gap, and each method has its own lowest charge there. The elements have r²SCAN's structures and magnetic orders in each method, but for weak moments and moves worth under 0.05 eV, and any change that r²SCAN found in a larger supercell is added in each. Unless it's noted otherwise, the r²SCAN and rev-vdW-DF2 values are VASP's, shifted by our DFT code's difference from it on single points in r²SCAN. The HSE06 value comes from the same code and supercells as its levels, with no dispersion forces. The rev-vdW-DF2 value comes from single points in VASP on r²SCAN's structures and spins, at each charge within 0.5 eV of the lowest in r²SCAN. HSE06's and rev-vdW-DF2's formation energies haven't been checked against measurements."], "members": [{"member": "Ge (Fd-3m)", "r²SCAN": 0.04, "HSE06": 0.05, "rev-vdW-DF2": 0.02}, {"member": "GeTe (R3m)", "r²SCAN+rVV10": 0.57, "HSE06": 0.59, "rev-vdW-DF2": 0.62}, {"member": "GeSe (Pnma)", "r²SCAN+rVV10": 0.47, "HSE06": 0.45, "rev-vdW-DF2": 0.5}, {"member": "Ge4Se3S (P-1)", "r²SCAN+rVV10": 0.43, "HSE06": 0.41, "rev-vdW-DF2": 0.46}, {"member": "Ge4SeS3 (P-1)", "r²SCAN+rVV10": 0.35, "HSE06": 0.33, "rev-vdW-DF2": 0.39}, {"member": "GeSe2 (I-42d)", "r²SCAN+rVV10": -0.61, "HSE06": -0.62, "rev-vdW-DF2": -0.54}, {"member": "GeO2 (P4_2/mnm)", "r²SCAN": -2.91, "HSE06": -2.87, "rev-vdW-DF2": -3.19}, {"member": "GeO2 (P3_121)", "r²SCAN": -3.69, "rev-vdW-DF2": -3.56}], "agreement": {"margin": 0.1, "all methods": {"on_each_member's_sign": {"agree": 7, "disagree": 0, "too_close_to_tell": 1}, "on_each_pair's_order": {"agree": 20, "disagree": 0, "too_close_to_tell": 3}}, "HSE06 against rev-vdW-DF2": {"on_each_member's_sign": {"agree": 6, "disagree": 0, "too_close_to_tell": 1}, "on_each_pair's_order": {"agree": 19, "disagree": 0, "too_close_to_tell": 2}, "mean_difference": 0.0114, "mean_absolute_difference_as_percent_of_the_mean_size": 10.8, "mean_absolute_difference_in_changes_between_members_as_percent_of_their_mean_size": 10.0}, "r²SCAN+rVV10 against rev-vdW-DF2": {"on_each_member's_sign": {"agree": 5, "disagree": 0}, "on_each_pair's_order": {"agree": 7, "disagree": 0, "too_close_to_tell": 3}, "mean_difference": -0.044, "mean_absolute_difference_as_percent_of_the_mean_size": 8.8, "mean_absolute_difference_in_changes_between_members_as_percent_of_their_mean_size": 4.1}, "r²SCAN against rev-vdW-DF2": {"on_each_member's_sign": {"agree": 2, "disagree": 0, "too_close_to_tell": 1}, "on_each_pair's_order": {"agree": 3, "disagree": 0}, "mean_difference": 0.0567, "mean_absolute_difference_as_percent_of_the_mean_size": 6.4, "mean_absolute_difference_in_changes_between_members_as_percent_of_their_mean_size": 11.5}}}]}